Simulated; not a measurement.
{"formula": "Li3NdTm2Se6", "space_group": "C2/m", "property": "refractive index and optical absorption", "method": {"name": "r²SCAN by independent particles, moved to HSE06's gap, without excitons, local fields, phonons or spin–orbit coupling", "program": "our DFT code", "known_error": "We have no test with 4f electrons held in the core, and in our tests on 54 other crystals with direct gaps over 1.2 eV, it missed the refractive index measured below the gap by 3% on average."}, "notes": ["The 4f electrons of Nd and Tm are held in the core, so every transition from or to them is missing, and the real crystal can absorb light below these onsets.", "The onsets share the error of HSE06's gap. In our tests on six semiconductors with 4f electrons in the core, HSE06's gap was narrower than the measured one, mostly an edge of absorption, by 0.35 eV on average and by up to 0.6.", "Coordinates of k are in the reciprocal axes of the conventional cell.", "The remaining notes are on the crystal's structure and ground state.", "Nd and Tm are calculated as trivalent, with their 4f electrons held in the core, so those moments and levels are left out. Their PAW files are pslibrary's, regenerated with an added f projector that was set by agreement with VASP.", "Tm's empty 4f level may really lie below the conduction band, and narrow the gap.", "The gap in r²SCAN is typically 20 to 30% too narrow, by our tests."], "caution": "Some of these results are doubtful; see the notes after them.", "structure": {"cell": {"a": 7.048, "b": 12.215, "c": 6.903, "beta": 109.85}, "sites": [["Li", "2a", 0, 0, 0], ["Li", "4g", 0, 0.3306, 0], ["Nd", "2d", 0, 0.5, 0.5], ["Tm", "4h", 0, 0.1666, 0.5], ["Se", "4i", 0.2385, 0, 0.7527], ["Se", "8j", 0.2439, 0.1727, 0.2493]], "relaxed_in": "r²SCAN", "starting_structure": "a calculated one from the Alexandria database"}, "values": {"refractive_index_at_long_wavelengths": 2.47, "electronic_permittivity": 6.09, "refractive_index_at_589_nm": 2.64, "refractive_index_at_589_nm_by_polarisation": {"perpendicular to the ab plane": 2.54, "along a": 2.69, "along b": 2.69}, "birefringence_at_long_wavelengths": 0.113, "birefringence_at_589_nm": 0.155, "abbe_number": null, "onset_of_direct_absorption_at_1_per_μm_eV": 3.44, "onset_above_band_gap_eV": 1.1, "onset_of_direct_absorption_at_10_per_μm_eV": 3.54, "direct_absorption_at_589_nm_per_μm": 0, "efficiency_of_an_ideal_solar_cell_0.5_μm_thick_by_direct_absorption_percent": 1.4}, "ground_state": {"method": "r²SCAN", "program": "our DFT code", "energy_above_hull_meV_per_atom": 5, "magnetic_order_without_4f_moments": "none"}, "notes_on_the_results": {"notes": ["Every transition is moved up by 0.44 eV, which makes the least direct gap 2.91 eV, as in HSE06. The band gap in HSE06 is 2.35 eV, and without phonons nothing is absorbed between the two.", "The transition across r²SCAN's least direct gap, at the zone-boundary point k = (0.5, 0.5, −0.5), is weak: its Kane energy 2|p|²/m is 0.02 eV, as a mean over polarisations. The first transition at that point whose mean Kane energy is 1 eV or more lies 0.62 eV higher.", "Direct absorption that is under 1 per μm, but can still matter in a thick piece, begins at the least direct gap of 2.91 eV.", "The polarisations' onsets lie close together: their spread, from where one reaches 1 per μm to where all do, is 0.02 eV.", "Up to 10 eV, the mean ε₂, smoothed by 0.1 eV, has peaks of 12 at 4.0 eV and 11 at 6.5 eV.", "The mean index rises by 0.1538 from 656 to 486 nm, for an Abbe number of 10.7, which doesn't count, since with phonons the crystal would absorb some of that light across its indirect gap.", "Sunlight (AM1.5G) offers 8.2 mA/cm² above the band gap of 2.35 eV, of which a film 500 nm thick on a mirror, with no reflection at its front, absorbs 0.8 by direct transitions. With only the radiative loss of a perfect absorber with that gap, a film's efficiency would be 1.4%. With so indirect a gap a real film also absorbs with a phonon's help, as silicon does, and could be far more efficient."]}, "run_times": {"this_property": ["Our DFT code, HSE06 single point with band energies (12 atoms, 36 k-points, bands at 3 k-points): 70 s on 16 vCPUs (AMD EPYC).", "Our DFT code, r²SCAN single point with independent-particle optics (12 atoms, 4×4×4 k-mesh, 137 bands, k·p interpolation between the k-points): 49 s on 4 vCPUs (AMD EPYC).", "Our DFT code, r²SCAN single point with independent-particle optics (12 atoms, 4×4×4 k-mesh, 1 k-point for the optics, 36 empty bands): 11 s on 4 vCPUs (AMD EPYC).", "Together these used 23 vCPU-minutes."]}}